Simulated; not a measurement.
{"material": "amorphous SiO₂/largely crystalline HfO₂ with an oxide layer of 75% Lu and 25% Be", "family": "dipole layers between amorphous silica and largely crystalline hafnia", "design": {"dopant": "Lu", "codopant": "Be", "share": 25}, "added_cations_1e14_per_cm2": {"Be": 1.81, "Lu": 5.44}, "method": "Learned potentials made this structure. NEP89 quenched the two films, and PET-MAD relaxed them, and then, with every mass set to 25 u, melted the middle of the stack at 5000 K, held it at 3200 K for 4.5 ps, cooled it to 1400 K in 9 ps and then to 100 K, and relaxed it. r²SCAN at 500 eV (PAW, Γ point, dipole correction) then relaxed it for up to 12 steps, towards 0.12 eV/Å. Atoms tagged 0 stayed where the potentials put them, and those tagged 2 moved as one body. The undoped stacks' and crystalline oxides' values were calculated beforehand in the DFT code, with the same PAW files. A threshold shift is the vacuum step of a blank, which is the same stack with a layer of HfO₂, less this stack's.", "check_against_measurements": "This method missed its check: for six elements, differences between mean shifts were 0.32 V off, where 0.25 was allowed and predicting no change gives 0.44. That supports a large change's direction, and not its size. The other quantities are unchecked. No measured shift was compared for Be. No measured shift was compared for Lu.", "limits": "There is no silicon channel, gate metal or fixed charge, and the layer was put at the interface by hand. The potentials have no explicit long-range electrostatics. PET-MAD's energies favour large dipoles more than r²SCAN's do, so it probably exaggerates differences between layers. The slab's free faces can set its gap. The melt's height is fixed by an assumed volume for each oxide, which the added thickness mostly repeats.", "note": "This is one small glass. Its step scatters from glass to glass by 0.6 to 1.2 V, depending on the layer, so only the mean of many is a prediction. A state's shares are as the DFT code divides it among the atoms, and another division would give other shares.", "zero_of_the_shifts": "The blank only adds HfO₂ to HfO₂, which should shift nothing, yet its vacuum step lies 0.26 ± 0.05 V from that of the stack with no layer, for an unknown cause. So the zero of these shifts is unsure by about that much, and those from the blank were mostly more negative than the measured ones. This layer's mean shift is negative from the blank and positive from the stack with no layer, so the calculation doesn't show which way it moves a threshold.", "threshold_shift_of_all_cells_V": {"mean": -0.246, "standard_error": 0.077, "cells": 128, "mean_from_the_stack_with_no_layer": 0.019}, "r2SCAN": {"vacuum_step_hafnia_less_silica_eV": -1.308, "slab_gap_eV": 4.465, "highest_filled_state_shares": {"O": 0.93, "Si": 0.0, "Hf": 0.05, "Lu": 0.02, "Be": 0.0}, "lowest_empty_state_shares": {"O": 0.6, "Si": 0.04, "Hf": 0.21, "Lu": 0.14, "Be": 0.01}, "threshold_shift_V": -0.314, "largest_force_left_eV_per_angstrom": 0.359, "dopants": {"Be": {"effective_coordination_number": 3.2, "oxygen_bond_angstrom": 1.587, "share_of_its_oxygens_on_Si": 0.43, "share_of_its_oxygens_on_Hf": 0.57}, "Lu": {"effective_coordination_number": 4.87, "oxygen_bond_angstrom": 2.209, "share_of_its_oxygens_on_Si": 0.56, "share_of_its_oxygens_on_Hf": 0.6}}, "Si_O_Si_bridges": 40, "oxygens_on_one_Si": 16, "O_O_bonds": 0}, "structure_from_the_learned_potentials": {"cell_angstrom": [10.5, 10.5, 29.0], "elements": "O Si O Si O O O Si Si Si Si O O O O O O O Si O O O O O O O O Si Si O O O Si Si Si Si O O O O O Si O Si Si O O Si O O O Si Si Si O O Si O O O O O O O O O O Si Si O O Si O O O O Hf O Hf O Hf O O O O O O O Hf O O O O Hf O Hf Hf Hf Hf Hf O O O O O O O O Hf Hf O O O O O O O O Hf Hf O O Hf O Hf O O Hf O Hf O Hf O O Hf O Hf O Hf Hf O Hf O O O O Lu O O Be O O O O O Be Lu Lu O Lu Lu Lu O", "tags": "1110001101110111100011001101110100101100111100011110000000010000010000011221121111111212211212212211222212111121112221121222222221121121221211221111111111111111111", "positions_angstrom": [[8.189, 5.902, 12.438], [3.159, 1.823, 12.533], [10.278, 9.766, 15.344], [8.991, 2.382, 6.575], [5.299, 9.043, 7.474], [9.316, 6.219, 5.489], [2.824, 1.744, 10.941], [5.783, 2.255, 13.744], [4.609, 7.704, 8.057], [0.331, 4.667, 10.654], [9.296, 0.348, 16.112], [10.206, 0.03, 12.195], [9.418, 9.768, 7.836], [2.105, 7.716, 14.478], [7.181, 5.412, 10.064], [3.294, 5.578, 12.536], [4.184, 5.115, 9.995], [3.86, 3.095, 8.362], [1.38, 1.75, 6.934], [6.755, 5.609, 5.482], [10.156, 3.358, 11.274], [4.585, 7.908, 9.639], [10.026, 8.776, 5.488], [5.055, 3.831, 6.223], [9.326, 1.871, 15.537], [7.34, 2.462, 13.451], [8.08, 2.36, 7.929], [4.494, 5.45, 11.56], [9.668, 5.962, 13.106], [9.223, 0.734, 9.925], [10.437, 7.407, 7.687], [5.422, 0.709, 14.299], [5.292, 5.45, 6.155], [2.692, 6.386, 6.506], [2.578, 0.809, 9.636], [8.342, 5.941, 9.115], [5.802, 4.563, 12.102], [9.788, 5.542, 9.761], [0.071, 2.704, 6.847], [8.96, 0.892, 5.87], [1.754, 4.393, 9.887], [4.662, 9.993, 13.399], [1.455, 10.27, 10.185], [10.387, 10.259, 10.613], [9.948, 10.167, 6.338], [8.339, 5.241, 7.674], [8.464, 3.611, 5.656], [7.759, 1.379, 9.216], [7.314, 2.178, 10.508], [5.109, 9.496, 11.949], [3.128, 0.262, 13.235], [4.161, 2.634, 6.84], [5.199, 0.071, 7.989], [8.218, 5.172, 6.055], [0.951, 0.298, 6.336], [2.693, 2.35, 6.168], [10.4, 7.28, 6.056], [2.547, 5.174, 7.599], [3.906, 0.121, 8.967], [10.074, 8.715, 10.186], [8.208, 7.57, 8.956], [5.4, 6.366, 7.522], [3.919, 6.022, 5.472], [6.625, 0.3, 8.697], [1.715, 1.569, 8.497], [2.288, 2.782, 13.497], [4.995, 1.237, 6.863], [9.597, 8.398, 8.686], [3.162, 4.442, 8.927], [3.12, 7.67, 7.4], [1.366, 6.71, 5.654], [6.856, 5.685, 11.604], [4.554, 6.18, 15.676], [1.813, 9.648, 23.524], [1.814, 6.15, 23.528], [4.716, 2.285, 12.511], [3.962, 4.303, 19.435], [1.811, 2.648, 23.524], [6.706, 9.508, 18.042], [0.205, 6.123, 19.745], [3.794, 0.939, 19.441], [4.984, 8.478, 17.518], [2.807, 9.684, 19.427], [4.696, 6.177, 19.747], [4.989, 1.086, 17.709], [4.218, 4.401, 21.515], [7.955, 9.852, 16.172], [9.467, 4.406, 21.513], [2.964, 7.899, 23.1], [5.388, 9.664, 19.788], [0.097, 9.696, 19.824], [9.471, 7.898, 21.515], [7.678, 7.786, 17.778], [2.96, 0.899, 23.097], [6.738, 0.901, 21.711], [1.178, 5.929, 17.662], [0.378, 9.648, 21.995], [5.628, 6.15, 21.999], [4.067, 8.066, 19.263], [9.104, 7.682, 19.346], [9.464, 0.905, 21.512], [1.493, 4.401, 21.71], [9.504, 9.652, 23.463], [9.502, 2.653, 23.464], [7.758, 5.648, 15.58], [9.506, 6.15, 23.47], [8.106, 2.825, 19.486], [8.117, 5.959, 19.596], [3.57, 7.933, 15.796], [9.321, 4.43, 19.46], [6.742, 4.402, 21.709], [2.85, 2.605, 20.038], [9.906, 4.589, 17.456], [8.093, 9.483, 19.605], [4.214, 0.9, 21.514], [7.065, 6.15, 23.527], [4.255, 9.651, 23.472], [2.546, 7.464, 17.864], [6.511, 2.52, 18.266], [8.209, 0.901, 23.096], [10.292, 7.665, 17.537], [4.255, 6.148, 23.468], [8.214, 7.899, 23.099], [1.498, 7.9, 21.708], [2.96, 4.398, 23.098], [7.062, 2.652, 23.526], [6.745, 7.899, 21.71], [5.624, 2.651, 21.998], [7.064, 9.649, 23.525], [9.202, 0.781, 19.426], [0.194, 2.601, 19.719], [5.626, 9.649, 21.999], [7.344, 3.392, 16.682], [7.554, 0.856, 18.143], [0.375, 2.651, 21.995], [9.787, 7.402, 13.845], [8.212, 4.401, 23.098], [1.489, 0.9, 21.708], [9.034, 3.9, 15.799], [0.377, 6.151, 21.999], [5.326, 2.654, 19.897], [5.87, 4.825, 15.982], [4.22, 7.906, 21.517], [4.252, 2.65, 23.467], [1.592, 5.342, 15.887], [2.291, 1.489, 17.921], [8.76, 7.765, 15.954], [5.126, 4.121, 17.753], [2.728, 9.848, 16.263], [5.099, 8.275, 11.008], [5.607, 6.819, 11.632], [9.947, 4.707, 14.122], [5.186, 3.223, 14.946], [0.444, 5.695, 12.055], [2.157, 4.397, 18.543], [1.669, 2.712, 18.996], [8.778, 1.986, 11.956], [3.536, 1.211, 16.164], [4.725, 8.822, 14.481], [1.874, 4.87, 13.875], [1.281, 9.612, 17.913], [0.754, 9.048, 13.702], [10.046, 0.444, 17.585]]}, "structure_after_r2SCAN": {"cell_angstrom": [10.5, 10.5, 29.0], "elements": "O Si O Si O O O Si Si Si Si O O O O O O O Si O O O O O O O O Si Si O O O Si Si Si Si O O O O O Si O Si Si O O Si O O O Si Si Si O O Si O O O O O O O O O O Si Si O O Si O O O O Hf O Hf O Hf O O O O O O O Hf O O O O Hf O Hf Hf Hf Hf Hf O O O O O O O O Hf Hf O O O O O O O O Hf Hf O O Hf O Hf O O Hf O Hf O Hf O O Hf O Hf O Hf Hf O Hf O O O O Lu O O Be O O O O O Be Lu Lu O Lu Lu Lu O", "tags": "1110001101110111100011001101110100101100111100011110000000010000010000011221121111111212211212212211222212111121112221121222222221121121221211221111111111111111111", "positions_angstrom": [[8.233, 5.907, 12.265], [3.259, 1.83, 12.469], [9.938, 9.474, 15.13], [8.991, 2.382, 6.575], [5.299, 9.043, 7.474], [9.316, 6.219, 5.489], [2.765, 1.717, 10.935], [5.9, 2.273, 13.481], [4.609, 7.704, 8.057], [0.348, 4.631, 10.569], [8.911, 0.117, 15.695], [10.309, -0.006, 12.184], [9.418, 9.768, 7.836], [2.015, 7.292, 14.042], [7.158, 5.357, 9.987], [3.306, 5.436, 12.349], [4.252, 5.124, 9.89], [3.86, 3.095, 8.362], [1.38, 1.75, 6.934], [6.755, 5.609, 5.482], [10.202, 3.306, 11.189], [4.546, 7.873, 9.625], [10.026, 8.776, 5.488], [5.055, 3.831, 6.223], [9.03, 1.574, 14.985], [7.42, 2.819, 13.386], [8.08, 2.36, 7.929], [4.546, 5.406, 11.451], [9.699, 5.905, 12.935], [9.256, 0.7, 9.93], [10.437, 7.407, 7.687], [5.954, 0.65, 13.767], [5.292, 5.45, 6.155], [2.692, 6.386, 6.506], [2.572, 0.788, 9.616], [8.342, 5.941, 9.115], [5.829, 4.522, 12.031], [9.796, 5.51, 9.705], [0.071, 2.704, 6.847], [8.96, 0.892, 5.87], [1.781, 4.352, 9.858], [4.889, 9.99, 13.258], [1.481, 10.203, 10.126], [10.427, 10.215, 10.594], [9.948, 10.167, 6.338], [8.339, 5.241, 7.674], [8.464, 3.611, 5.656], [7.775, 1.365, 9.224], [7.381, 2.126, 10.566], [5.209, 9.404, 11.82], [3.392, 0.33, 13.229], [4.161, 2.634, 6.84], [5.199, 0.071, 7.989], [8.218, 5.172, 6.055], [0.951, 0.298, 6.336], [2.693, 2.35, 6.168], [10.4, 7.28, 6.056], [2.547, 5.174, 7.599], [3.906, 0.121, 8.967], [10.082, 8.679, 10.188], [8.208, 7.57, 8.956], [5.4, 6.366, 7.522], [3.919, 6.022, 5.472], [6.625, 0.3, 8.697], [1.715, 1.569, 8.497], [2.364, 2.642, 13.554], [4.995, 1.237, 6.863], [9.597, 8.398, 8.686], [3.162, 4.442, 8.927], [3.12, 7.67, 7.4], [1.366, 6.71, 5.654], [6.873, 5.634, 11.528], [4.342, 6.014, 15.154], [1.376, 9.346, 23.032], [1.377, 5.848, 23.036], [4.784, 2.324, 12.286], [3.544, 4.012, 18.973], [1.374, 2.345, 23.032], [6.313, 9.208, 17.569], [-0.236, 5.835, 19.3], [3.367, 0.662, 18.928], [4.587, 8.191, 17.115], [2.364, 9.426, 18.906], [4.241, 5.897, 19.272], [4.465, 0.908, 17.136], [3.781, 4.098, 21.023], [7.576, 9.627, 15.73], [9.03, 4.104, 21.021], [2.526, 7.597, 22.608], [4.947, 9.396, 19.304], [-0.358, 9.397, 19.331], [9.034, 7.596, 21.023], [7.285, 7.501, 17.277], [2.523, 0.596, 22.605], [6.301, 0.599, 21.219], [0.798, 5.677, 17.303], [-0.06, 9.346, 21.503], [5.191, 5.848, 21.507], [3.611, 7.803, 18.835], [8.687, 7.383, 18.879], [9.027, 0.602, 21.02], [1.056, 4.098, 21.218], [9.067, 9.35, 22.971], [9.065, 2.35, 22.972], [7.504, 5.455, 15.108], [9.068, 5.848, 22.978], [7.648, 2.503, 19.06], [7.692, 5.653, 19.07], [3.38, 7.734, 15.432], [8.871, 4.101, 18.934], [6.305, 4.099, 21.217], [2.42, 2.283, 19.559], [9.608, 4.335, 16.963], [7.641, 9.182, 19.134], [3.777, 0.597, 21.022], [6.628, 5.847, 23.035], [3.818, 9.349, 22.98], [2.175, 7.265, 17.367], [6.054, 2.255, 17.766], [7.772, 0.598, 22.604], [9.927, 7.413, 17.12], [3.818, 5.845, 22.976], [7.777, 7.597, 22.607], [1.06, 7.597, 21.216], [2.523, 4.095, 22.606], [6.624, 2.35, 23.034], [6.308, 7.596, 21.218], [5.187, 2.349, 21.506], [6.626, 9.346, 23.033], [8.69, 0.516, 18.982], [-0.245, 2.333, 19.26], [5.188, 9.347, 21.507], [7.139, 3.308, 16.465], [7.05, 0.574, 17.688], [-0.062, 2.348, 21.503], [9.782, 7.312, 13.692], [7.775, 4.098, 22.606], [1.052, 0.597, 21.216], [8.681, 3.665, 15.268], [-0.06, 5.849, 21.507], [4.894, 2.342, 19.404], [5.654, 4.698, 15.66], [3.783, 7.603, 21.025], [3.814, 2.347, 22.975], [1.572, 5.016, 15.71], [1.779, 1.207, 17.42], [8.472, 7.585, 15.505], [4.745, 3.923, 17.32], [2.123, 9.621, 15.513], [5.146, 8.19, 10.942], [5.641, 6.776, 11.574], [9.919, 4.61, 13.905], [5.128, 3.043, 14.696], [0.482, 5.669, 11.911], [1.711, 4.135, 18.223], [1.218, 2.443, 18.561], [8.904, 1.922, 11.982], [2.921, 1.098, 15.628], [4.676, 8.903, 14.421], [1.869, 4.912, 13.71], [0.788, 9.384, 17.434], [0.828, 8.971, 13.689], [9.578, 0.312, 17.185]]}, "run_times": ["melt and quench of 2 cells with the learned potential PET-MAD, 64 runs (163 atoms): 2,660 to 5,688 s each on 4 vCPUs (AMD EPYC, Intel Xeon).", "r²SCAN relaxation, 128 runs (163 atoms): 134 to 571 s each on 16 vCPUs (AMD EPYC, Intel Xeon).", "HSE06 single point, 4 runs (163 atoms): 427 to 854 s each on 16 vCPUs (AMD EPYC, Intel Xeon)."]}